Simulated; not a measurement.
{"material": "amorphous Ca₀.₉Ta₀.₁O₁.₁₅ on GaN", "family": "amorphous insulators on GaN and silicon carbide", "design": {"channel": "GaN", "host": "Ca", "guest": "Ta", "share": 0.1, "nitrogen": 0}, "what": "one periodic stack of amorphous Ca₀.₉Ta₀.₁O₁.₁₅ and GaN(0001), with two interfaces", "formula": "Ca50Ga120Ta6H18N120O74", "method": "Quenched from the melt with the learned potential PET-MAD, and partly relaxed in r²SCAN with the channel's inner planes held. The barriers use this stack's line-up, HSE06 edges for the channel, and dielectric-dependent PBE0 edges for the vibrating glass. The channel is two mirrored halves, whose backs are capped with hydrogen and face each other across a gap.", "check_against_measurements": {"summary": "Barriers for holes were compared with 18 photoemission values from three groups, mostly of simple oxides on GaN. A change of insulator within one group's values was 0.63 eV off, against 1.03 eV for predicting no change, but among the metal oxides alone it was hardly better than predicting no change. Barriers for electrons failed the same check (1.6 eV off, no better than no change), and oxynitrides, the interface's own dipole and the other properties are unchecked.", "properties": {"barrier for holes": {"bar": "missed, with an error in a change of 0.63 eV, where 0.5 was allowed and predicting no change gives 1.03", "least_change_taken_as_resolved": "0.65 eV"}}, "failed": {"barrier for electrons": "an error in a change of 1.63 eV, against a bar of 0.50 and 1.60 for predicting no change"}}, "known_limit": "Against 12 measured cases on GaN and SiC, ten of this method's conduction edges were within about 0.8 eV, as often high as low. MgO's was about 3 eV too low, and that of an oxide of Al and Ti 1.5 eV too high. So a change in the barrier for electrons between insulators was no better than predicting none.", "caveats": ["By our own rule, a cell is partly crystallised if its cations' strongest Bragg peak is over half a perfect crystal's. Glassy ones have 0.15 to 0.4 of it, and some lie between.", "The hybrid's gaps of these glasses can miss those of real films by about 2 eV either way. Silica's is 9.9 eV against a measured 8.9 (Afanas'ev and Stesmans, 2000), and MgO's barriers on GaN are 2.3 eV for holes and 0.1 for electrons, against a measured 1.2 and 2.8 (Supardan and colleagues, 2019)."], "quench_ps": 13.8, "partly_crystallised": false, "strongest_bragg_peak_of_the_cations": 0.206, "barriers_ev": {"electrons": 1.727, "holes": 0.322}, "r2scan_gap_at_one_k_point_ev": 1.608, "largest_force_left_ev_angstrom": 0.142, "structure_from_learned_potential": {"lattice_angstrom": [[9.567, 5.524, 0.0], [-9.567, 5.524, 0.0], [0.0, 0.0, 51.26]], "sites_fractional": [["Ga", 0.0031, 0.5031, 0.5491], ["Ga", 0.1682, 0.8314, 0.5496], ["Ga", 0.0042, 0.0021, 0.55], ["Ga", 0.1682, 0.3305, 0.5494], ["Ga", 0.3351, 0.6668, 0.5506], ["Ga", 0.3385, 0.169, 0.5479], ["Ga", 0.5025, 0.4973, 0.5484], ["Ga", 0.6688, 0.844, 0.5478], ["Ga", 0.5012, 0.9978, 0.5364], ["Ga", 0.6693, 0.3323, 0.5483], ["Ga", 0.8359, 0.6701, 0.5472], ["Ga", 0.8366, 0.1671, 0.5395], ["N", 0.17, 0.667, 0.5357], ["N", 0.3336, 0.9987, 0.5344], ["N", 0.1697, 0.1663, 0.5355], ["N", 0.3339, 0.4991, 0.5363], ["N", 0.4985, 0.8293, 0.5337], ["N", 0.5047, 0.3333, 0.5345], ["N", 0.6667, 0.6722, 0.5358], ["N", 0.8396, 0.0019, 0.5341], ["N", 0.6695, 0.1663, 0.5329], ["N", 0.8356, 0.5007, 0.5352], ["N", 0.0055, 0.8373, 0.5356], ["N", 0.0033, 0.3356, 0.5352], ["Ga", 0.1677, 0.6673, 0.4977], ["Ga", 0.3291, 0.9996, 0.4958], ["Ga", 0.1665, 0.1666, 0.4975], ["Ga", 0.3336, 0.4999, 0.4979], ["Ga", 0.4992, 0.8283, 0.4955], ["Ga", 0.5004, 0.3337, 0.4969], ["Ga", 0.6664, 0.6664, 0.4974], ["Ga", 0.8346, 0.9977, 0.4959], ["Ga", 0.6681, 0.1697, 0.4943], ["Ga", 0.8342, 0.5007, 0.4973], ["Ga", 0.0009, 0.834, 0.4975], ["Ga", 0.0038, 0.3369, 0.4963], ["N", 0.0, 0.5, 0.4842], ["N", 0.1667, 0.8333, 0.4842], ["N", 0.0, 0.0, 0.4842], ["N", 0.1667, 0.3333, 0.4842], ["N", 0.3333, 0.6667, 0.4842], ["N", 0.3333, 0.1667, 0.4842], ["N", 0.5, 0.5, 0.4842], ["N", 0.6667, 0.8333, 0.4842], ["N", 0.5, 0.0, 0.4842], ["N", 0.6667, 0.3333, 0.4842], ["N", 0.8333, 0.6667, 0.4842], ["N", 0.8333, 0.1667, 0.4842], ["Ga", 0.0, 0.5, 0.446], ["Ga", 0.1667, 0.8333, 0.446], ["Ga", 0.0, 0.0, 0.446], ["Ga", 0.1667, 0.3333, 0.446], ["Ga", 0.3333, 0.6667, 0.446], ["Ga", 0.3333, 0.1667, 0.446], ["Ga", 0.5, 0.5, 0.446], ["Ga", 0.6667, 0.8333, 0.446], ["Ga", 0.5, 0.0, 0.446], ["Ga", 0.6667, 0.3333, 0.446], ["Ga", 0.8333, 0.6667, 0.446], ["Ga", 0.8333, 0.1667, 0.446], ["N", 0.1667, 0.6667, 0.4335], ["N", 0.3333, 1.0, 0.4335], ["N", 0.1667, 0.1667, 0.4335], ["N", 0.3333, 0.5, 0.4335], ["N", 0.5, 0.8333, 0.4335], ["N", 0.5, 0.3333, 0.4335], ["N", 0.6667, 0.6667, 0.4335], ["N", 0.8333, 1.0, 0.4335], ["N", 0.6667, 0.1667, 0.4335], ["N", 0.8333, 0.5, 0.4335], ["N", 0.0, 0.8333, 0.4335], ["N", 1.0, 0.3333, 0.4335], ["Ga", 0.1667, 0.6667, 0.3954], ["Ga", 0.3333, 1.0, 0.3954], ["Ga", 0.1667, 0.1667, 0.3954], ["Ga", 0.3333, 0.5, 0.3954], ["Ga", 0.5, 0.8333, 0.3954], ["Ga", 0.5, 0.3333, 0.3954], ["Ga", 0.6667, 0.6667, 0.3954], ["Ga", 0.8333, 1.0, 0.3954], ["Ga", 0.6667, 0.1667, 0.3954], ["Ga", 0.8333, 0.5, 0.3954], ["Ga", 0.0, 0.8333, 0.3954], ["Ga", 1.0, 0.3333, 0.3954], ["N", 0.0, 0.5, 0.3829], ["N", 0.1667, 0.8333, 0.3829], ["N", 0.0, 0.0, 0.3829], ["N", 0.1667, 0.3333, 0.3829], ["N", 0.3333, 0.6667, 0.3829], ["N", 0.3333, 0.1667, 0.3829], ["N", 0.5, 0.5, 0.3829], ["N", 0.6667, 0.8333, 0.3829], ["N", 0.5, 0.0, 0.3829], ["N", 0.6667, 0.3333, 0.3829], ["N", 0.8333, 0.6667, 0.3829], ["N", 0.8333, 0.1667, 0.3829], ["Ga", 0.0, 0.5, 0.3447], ["Ga", 0.1667, 0.8333, 0.3447], ["Ga", 0.0, 0.0, 0.3447], ["Ga", 0.1667, 0.3333, 0.3447], ["Ga", 0.3333, 0.6667, 0.3447], ["Ga", 0.3333, 0.1667, 0.3447], ["Ga", 0.5, 0.5, 0.3447], ["Ga", 0.6667, 0.8333, 0.3447], ["Ga", 0.5, 0.0, 0.3447], ["Ga", 0.6667, 0.3333, 0.3447], ["Ga", 0.8333, 0.6667, 0.3447], ["Ga", 0.8333, 0.1667, 0.3447], ["N", 0.1667, 0.6667, 0.3322], ["N", 0.3333, 1.0, 0.3322], ["N", 0.1667, 0.1667, 0.3322], ["N", 0.3333, 0.5, 0.3322], ["N", 0.5, 0.8333, 0.3322], ["N", 0.5, 0.3333, 0.3322], ["N", 0.6667, 0.6667, 0.3322], ["N", 0.8333, 1.0, 0.3322], ["N", 0.6667, 0.1667, 0.3322], ["N", 0.8333, 0.5, 0.3322], ["N", 0.0, 0.8333, 0.3322], ["N", 1.0, 0.3333, 0.3322], ["H", 0.3333, 1.0, 0.3123], ["H", 0.1667, 0.1667, 0.3123], ["H", 0.3333, 0.5, 0.3123], ["H", 0.5, 0.8333, 0.3123], ["H", 0.6667, 0.6667, 0.3123], ["H", 0.6667, 0.1667, 0.3123], ["H", 0.8333, 0.5, 0.3123], ["H", 0.0, 0.8333, 0.3123], ["H", 1.0, 0.3333, 0.3123], ["Ga", 0.0119, 0.4949, 0.9987], ["Ga", 0.1653, 0.8314, 0.9994], ["Ga", 0.9977, 0.9954, 0.9997], ["Ga", 0.1672, 0.3254, 0.9991], ["Ga", 0.3323, 0.6664, 0.007], ["Ga", 0.334, 0.1663, 0.0083], ["Ga", 0.4977, 0.5032, 0.9973], ["Ga", 0.6773, 0.8344, 0.9995], ["Ga", 0.5028, 0.9975, 0.9976], ["Ga", 0.6591, 0.3315, 0.9983], ["Ga", 0.8311, 0.6615, 0.0], ["Ga", 0.8322, 0.1671, 0.9977], ["N", 0.1674, 0.6698, 0.0138], ["N", 0.3354, 0.9973, 0.0117], ["N", 0.1639, 0.1598, 0.0139], ["N", 0.3303, 0.4978, 0.0125], ["N", 0.5044, 0.8327, 0.0117], ["N", 0.4973, 0.3381, 0.0135], ["N", 0.6647, 0.6624, 0.0126], ["N", 0.8367, 0.0042, 0.013], ["N", 0.6627, 0.1651, 0.0113], ["N", 0.8368, 0.4935, 0.0106], ["N", 0.0001, 0.8293, 0.0124], ["N", 0.0025, 0.3275, 0.0124], ["Ga", 0.1645, 0.6665, 0.0517], ["Ga", 0.3338, 0.9972, 0.0511], ["Ga", 0.1638, 0.1657, 0.0517], ["Ga", 0.3332, 0.4975, 0.051], ["Ga", 0.5032, 0.8354, 0.0509], ["Ga", 0.5026, 0.3367, 0.0514], ["Ga", 0.6664, 0.6662, 0.0503], ["Ga", 0.8342, 0.0016, 0.0504], ["Ga", 0.667, 0.167, 0.0496], ["Ga", 0.8341, 0.4989, 0.0495], ["Ga", 0.9996, 0.833, 0.0504], ["Ga", 0.9996, 0.332, 0.0501], ["N", 0.0, 0.5, 0.0632], ["N", 0.1667, 0.8333, 0.0632], ["N", 0.0, 0.0, 0.0632], ["N", 0.1667, 0.3333, 0.0632], ["N", 0.3333, 0.6667, 0.0632], ["N", 0.3333, 0.1667, 0.0632], ["N", 0.5, 0.5, 0.0632], ["N", 0.6667, 0.8333, 0.0632], ["N", 0.5, 0.0, 0.0632], ["N", 0.6667, 0.3333, 0.0632], ["N", 0.8333, 0.6667, 0.0632], ["N", 0.8333, 0.1667, 0.0632], ["Ga", 0.0, 0.5, 0.1013], ["Ga", 0.1667, 0.8333, 0.1013], ["Ga", 0.0, 0.0, 0.1013], ["Ga", 0.1667, 0.3333, 0.1013], ["Ga", 0.3333, 0.6667, 0.1013], ["Ga", 0.3333, 0.1667, 0.1013], ["Ga", 0.5, 0.5, 0.1013], ["Ga", 0.6667, 0.8333, 0.1013], ["Ga", 0.5, 0.0, 0.1013], ["Ga", 0.6667, 0.3333, 0.1013], ["Ga", 0.8333, 0.6667, 0.1013], ["Ga", 0.8333, 0.1667, 0.1013], ["N", 0.1667, 0.6667, 0.1138], ["N", 0.3333, 1.0, 0.1138], ["N", 0.1667, 0.1667, 0.1138], ["N", 0.3333, 0.5, 0.1138], ["N", 0.5, 0.8333, 0.1138], ["N", 0.5, 0.3333, 0.1138], ["N", 0.6667, 0.6667, 0.1138], ["N", 0.8333, 1.0, 0.1138], ["N", 0.6667, 0.1667, 0.1138], ["N", 0.8333, 0.5, 0.1138], ["N", 0.0, 0.8333, 0.1138], ["N", 1.0, 0.3333, 0.1138], ["Ga", 0.1667, 0.6667, 0.152], ["Ga", 0.3333, 1.0, 0.152], ["Ga", 0.1667, 0.1667, 0.152], ["Ga", 0.3333, 0.5, 0.152], ["Ga", 0.5, 0.8333, 0.152], ["Ga", 0.5, 0.3333, 0.152], ["Ga", 0.6667, 0.6667, 0.152], ["Ga", 0.8333, 1.0, 0.152], ["Ga", 0.6667, 0.1667, 0.152], ["Ga", 0.8333, 0.5, 0.152], ["Ga", 0.0, 0.8333, 0.152], ["Ga", 1.0, 0.3333, 0.152], ["N", 0.0, 0.5, 0.1645], ["N", 0.1667, 0.8333, 0.1645], ["N", 0.0, 0.0, 0.1645], ["N", 0.1667, 0.3333, 0.1645], ["N", 0.3333, 0.6667, 0.1645], ["N", 0.3333, 0.1667, 0.1645], ["N", 0.5, 0.5, 0.1645], ["N", 0.6667, 0.8333, 0.1645], ["N", 0.5, 0.0, 0.1645], ["N", 0.6667, 0.3333, 0.1645], ["N", 0.8333, 0.6667, 0.1645], ["N", 0.8333, 0.1667, 0.1645], ["Ga", 0.0, 0.5, 0.2027], ["Ga", 0.1667, 0.8333, 0.2027], ["Ga", 0.0, 0.0, 0.2027], ["Ga", 0.1667, 0.3333, 0.2027], ["Ga", 0.3333, 0.6667, 0.2027], ["Ga", 0.3333, 0.1667, 0.2027], ["Ga", 0.5, 0.5, 0.2027], ["Ga", 0.6667, 0.8333, 0.2027], ["Ga", 0.5, 0.0, 0.2027], ["Ga", 0.6667, 0.3333, 0.2027], ["Ga", 0.8333, 0.6667, 0.2027], ["Ga", 0.8333, 0.1667, 0.2027], ["N", 0.1667, 0.6667, 0.2152], ["N", 0.3333, 1.0, 0.2152], ["N", 0.1667, 0.1667, 0.2152], ["N", 0.3333, 0.5, 0.2152], ["N", 0.5, 0.8333, 0.2152], ["N", 0.5, 0.3333, 0.2152], ["N", 0.6667, 0.6667, 0.2152], ["N", 0.8333, 1.0, 0.2152], ["N", 0.6667, 0.1667, 0.2152], ["N", 0.8333, 0.5, 0.2152], ["N", 0.0, 0.8333, 0.2152], ["N", 1.0, 0.3333, 0.2152], ["H", 0.3333, 1.0, 0.2351], ["H", 0.1667, 0.1667, 0.2351], ["H", 0.3333, 0.5, 0.2351], ["H", 0.5, 0.8333, 0.2351], ["H", 0.6667, 0.6667, 0.2351], ["H", 0.6667, 0.1667, 0.2351], ["H", 0.8333, 0.5, 0.2351], ["H", 0.0, 0.8333, 0.2351], ["H", 1.0, 0.3333, 0.2351], ["Ca", 0.8807, 0.1438, 0.8023], ["O", 0.7179, 0.9744, 0.6906], ["Ca", 0.6299, 0.8508, 0.8122], ["Ta", 0.1419, 0.1067, 0.8386], ["Ca", 0.2979, 0.7243, 0.8756], ["O", 0.0083, 0.9884, 0.9641], ["O", 0.9337, 0.3748, 0.8017], ["O", 0.1911, 0.8413, 0.5852], ["O", 0.8093, 0.9413, 0.7836], ["O", 0.8559, 0.1726, 0.6397], ["O", 0.1116, 0.3403, 0.6977], ["Ca", 0.678, 0.4123, 0.8765], ["O", 0.6723, 0.8891, 0.582], ["Ca", 0.1864, 0.5914, 0.7018], ["O", 0.1659, 0.8311, 0.7777], ["O", 0.4645, 0.0942, 0.6319], ["O", 0.8962, 0.7717, 0.7459], ["Ca", 0.6368, 0.7795, 0.6679], ["Ca", 0.2708, 0.3569, 0.8836], ["Ta", 0.5344, 0.0761, 0.8298], ["O", 0.8326, 0.5007, 0.838], ["Ca", 0.387, 0.7503, 0.768], ["O", 0.1413, 0.6143, 0.8402], ["O", 0.5649, 0.1994, 0.8585], ["Ca", 0.0021, 0.17, 0.9421], ["Ta", 0.7974, 0.6895, 0.8415], ["Ca", 0.5162, 0.2403, 0.7191], ["O", 0.8302, 0.6629, 0.9646], ["O", 0.7224, 0.8088, 0.8499], ["O", 0.6878, 0.7306, 0.9221], ["O", 0.9196, 0.9795, 0.9135], ["O", 0.5484, 0.2048, 0.8039], ["O", 0.016, 0.0008, 0.6989], ["O", 0.6965, 0.0623, 0.832], ["O", 0.7273, 0.8572, 0.9656], ["O", 0.774, 0.8029, 0.6343], ["O", 0.4728, 0.5031, 0.9624], ["O", 0.5688, 0.7605, 0.7386], ["O", 0.3801, 0.5832, 0.8692], ["Ca", 0.5869, 0.634, 0.8844], ["O", 0.7109, 0.3935, 0.6392], ["O", 0.9641, 0.0793, 0.8357], ["Ta", 0.9689, 0.4519, 0.835], ["Ca", 0.8136, 0.5711, 0.7213], ["Ca", 0.3814, 0.0794, 0.8841], ["O", 0.2038, 0.0499, 0.8099], ["O", 0.2415, 0.2989, 0.8379], ["O", 0.819, 0.655, 0.8774], ["O", 0.9918, 0.6598, 0.6346], ["Ca", 0.8309, 0.5021, 0.6038], ["O", 0.7074, 0.659, 0.6928], ["O", 0.6797, 0.2978, 0.5822], ["Ca", 0.8092, 0.886, 0.7235], ["O", 0.5098, 0.4854, 0.584], ["O", 0.4115, 0.645, 0.6843], ["O", 0.2303, 0.8541, 0.9028], ["O", 0.1979, 0.2986, 0.9653], ["Ca", 0.5996, 0.4463, 0.6687], ["O", 0.0018, 0.8355, 0.8399], ["Ca", 0.6639, 0.6769, 0.7686], ["Ca", 0.912, 0.4895, 0.6651], ["O", 0.7927, 0.4169, 0.9174], ["Ca", 0.1741, 0.6633, 0.612], ["Ca", 0.7071, 0.429, 0.7937], ["Ca", 0.9682, 0.8165, 0.6693], ["Ca", 0.2785, 0.4215, 0.6668], ["O", 0.3808, 0.7619, 0.9261], ["O", 0.2978, 0.0961, 0.7393], ["O", 0.7278, 0.0937, 0.9062], ["Ca", 0.3249, 0.0964, 0.6628], ["Ca", 0.6485, 0.1665, 0.6606], ["O", 0.7202, 0.3743, 0.6936], ["Ca", 0.0255, 0.8603, 0.8866], ["Ca", 0.1404, 0.8438, 0.7331], ["O", 0.5961, 0.3215, 0.9649], ["O", 0.7873, 0.6622, 0.8036], ["O", 0.2911, 0.7555, 0.7303], ["Ca", 0.01, 0.8355, 0.6089], ["O", 0.4508, 0.9257, 0.8016], ["O", 0.3755, 0.9337, 0.8509], ["O", 0.1542, 0.3145, 0.585], ["Ca", 0.5239, 0.3052, 0.6101], ["Ca", 0.3494, 0.0565, 0.7782], ["O", 0.402, 0.3356, 0.6957], ["O", 0.1692, 0.483, 0.635], ["Ca", 0.3322, 0.4863, 0.6058], ["Ca", 0.9746, 0.862, 0.7858], ["Ca", 0.6521, 0.5156, 0.9374], ["O", 0.8263, 0.1812, 0.9626], ["O", 0.1871, 0.8247, 0.9631], ["Ca", 0.4125, 0.5146, 0.8288], ["O", 0.4036, 0.0866, 0.9284], ["O", 0.3547, 0.681, 0.5859], ["Ca", 0.5001, 0.5636, 0.716], ["O", 0.1256, 0.3592, 0.9137], ["O", 0.4697, 0.0639, 0.6906], ["Ca", 0.494, 0.8815, 0.7079], ["O", 0.3524, 0.1508, 0.5826], ["Ta", 0.3212, 0.8913, 0.9365], ["O", 0.4757, 0.3926, 0.9052], ["O", 0.6336, 0.4612, 0.7527], ["Ca", 0.4176, 0.9963, 0.595], ["O", 0.9721, 0.7715, 0.9247], ["O", 0.4775, 0.6496, 0.7944], ["O", 0.6052, 0.5253, 0.8455], ["Ca", 0.9101, 0.317, 0.9024], ["Ca", 0.8061, 0.0351, 0.8696], ["Ca", 0.1974, 0.8232, 0.8199], ["Ca", 0.6612, 0.6964, 0.598], ["Ca", 0.9669, 0.5925, 0.9425], ["O", 0.088, 0.5179, 0.966], ["Ca", 0.6562, 0.1966, 0.9394], ["Ta", 0.8672, 0.8403, 0.9403], ["O", 0.937, 0.3167, 0.8595], ["Ca", 0.6233, 0.8989, 0.9333], ["Ca", 0.2665, 0.5105, 0.9448], ["Ca", 0.3787, 0.275, 0.9455], ["Ca", 0.9969, 0.3316, 0.6106], ["Ca", 0.1921, 0.1928, 0.7174], ["O", 0.9955, 0.0084, 0.5855], ["O", 0.4922, 0.9694, 0.9617], ["O", 0.0101, 0.4991, 0.5845], ["O", 0.1882, 0.0892, 0.8734], ["Ca", 0.8291, 0.999, 0.6131], ["O", 0.3744, 0.3441, 0.6358], ["O", 0.0209, 0.6618, 0.6963], ["O", 0.1164, 0.9979, 0.6413], ["Ca", 0.1953, 0.1572, 0.6085], ["O", 0.8349, 0.6776, 0.5826], ["Ca", 0.9363, 0.1341, 0.6783]]}, "structure_after_r2scan": {"lattice_angstrom": [[9.567, 5.524, 0.0], [-9.567, 5.524, 0.0], [0.0, 0.0, 51.26]], "sites_fractional": [["Ga", 0.0019, 0.5036, 0.5482], ["Ga", 0.1689, 0.8337, 0.5497], ["Ga", 0.0017, 0.0016, 0.5503], ["Ga", 0.1658, 0.3307, 0.5489], ["Ga", 0.3343, 0.6676, 0.55], ["Ga", 0.3356, 0.1703, 0.5481], ["Ga", 0.5021, 0.4994, 0.5485], ["Ga", 0.6675, 0.8403, 0.5489], ["Ga", 0.5012, 0.998, 0.5378], ["Ga", 0.6654, 0.3305, 0.5489], ["Ga", 0.8347, 0.6719, 0.5476], ["Ga", 0.8357, 0.1668, 0.5402], ["N", 0.1694, 0.669, 0.5354], ["N", 0.3347, 0.0013, 0.5347], ["N", 0.1668, 0.166, 0.5354], ["N", 0.3328, 0.4993, 0.5361], ["N", 0.4996, 0.8305, 0.534], ["N", 0.5025, 0.3339, 0.5347], ["N", 0.6662, 0.6717, 0.5355], ["N", 0.8366, 0.0005, 0.5345], ["N", 0.6688, 0.1669, 0.5332], ["N", 0.8321, 0.5004, 0.5356], ["N", 0.005, 0.8378, 0.5357], ["N", 0.0015, 0.3356, 0.5348], ["Ga", 0.1677, 0.6677, 0.4977], ["Ga", 0.3297, 0.9999, 0.4962], ["Ga", 0.1661, 0.1664, 0.4976], ["Ga", 0.3336, 0.4998, 0.498], ["Ga", 0.4996, 0.829, 0.496], ["Ga", 0.5002, 0.3339, 0.4972], ["Ga", 0.6663, 0.6665, 0.4975], ["Ga", 0.8343, 0.9975, 0.4964], ["Ga", 0.6679, 0.1695, 0.4948], ["Ga", 0.8334, 0.5006, 0.4976], ["Ga", 0.0008, 0.8341, 0.4977], ["Ga", 0.0032, 0.3364, 0.4963], ["N", 0.0, 0.5, 0.4842], ["N", 0.1667, 0.8333, 0.4842], ["N", 0.0, 0.0, 0.4842], ["N", 0.1667, 0.3333, 0.4842], ["N", 0.3333, 0.6667, 0.4842], ["N", 0.3333, 0.1667, 0.4842], ["N", 0.5, 0.5, 0.4842], ["N", 0.6667, 0.8333, 0.4842], ["N", 0.5, 0.0, 0.4842], ["N", 0.6667, 0.3333, 0.4842], ["N", 0.8333, 0.6667, 0.4842], ["N", 0.8333, 0.1667, 0.4842], ["Ga", 0.0, 0.5, 0.446], ["Ga", 0.1667, 0.8333, 0.446], ["Ga", 0.0, 0.0, 0.446], ["Ga", 0.1667, 0.3333, 0.446], ["Ga", 0.3333, 0.6667, 0.446], ["Ga", 0.3333, 0.1667, 0.446], ["Ga", 0.5, 0.5, 0.446], ["Ga", 0.6667, 0.8333, 0.446], ["Ga", 0.5, 0.0, 0.446], ["Ga", 0.6667, 0.3333, 0.446], ["Ga", 0.8333, 0.6667, 0.446], ["Ga", 0.8333, 0.1667, 0.446], ["N", 0.1667, 0.6667, 0.4335], ["N", 0.3333, 1.0, 0.4335], ["N", 0.1667, 0.1667, 0.4335], ["N", 0.3333, 0.5, 0.4335], ["N", 0.5, 0.8333, 0.4335], ["N", 0.5, 0.3333, 0.4335], ["N", 0.6667, 0.6667, 0.4335], ["N", 0.8333, 1.0, 0.4335], ["N", 0.6667, 0.1667, 0.4335], ["N", 0.8333, 0.5, 0.4335], ["N", 0.0, 0.8333, 0.4335], ["N", 1.0, 0.3333, 0.4335], ["Ga", 0.1667, 0.6667, 0.3954], ["Ga", 0.3333, 1.0, 0.3954], ["Ga", 0.1667, 0.1667, 0.3954], ["Ga", 0.3333, 0.5, 0.3954], ["Ga", 0.5, 0.8333, 0.3954], ["Ga", 0.5, 0.3333, 0.3954], ["Ga", 0.6667, 0.6667, 0.3954], ["Ga", 0.8333, 1.0, 0.3954], ["Ga", 0.6667, 0.1667, 0.3954], ["Ga", 0.8333, 0.5, 0.3954], ["Ga", 0.0, 0.8333, 0.3954], ["Ga", 1.0, 0.3333, 0.3954], ["N", 0.0, 0.5, 0.3829], ["N", 0.1667, 0.8333, 0.3829], ["N", 0.0, 0.0, 0.3829], ["N", 0.1667, 0.3333, 0.3829], ["N", 0.3333, 0.6667, 0.3829], ["N", 0.3333, 0.1667, 0.3829], ["N", 0.5, 0.5, 0.3829], ["N", 0.6667, 0.8333, 0.3829], ["N", 0.5, 0.0, 0.3829], ["N", 0.6667, 0.3333, 0.3829], ["N", 0.8333, 0.6667, 0.3829], ["N", 0.8333, 0.1667, 0.3829], ["Ga", 0.0, 0.5, 0.3447], ["Ga", 0.1667, 0.8333, 0.3447], ["Ga", 0.0, 0.0, 0.3447], ["Ga", 0.1667, 0.3333, 0.3447], ["Ga", 0.3333, 0.6667, 0.3447], ["Ga", 0.3333, 0.1667, 0.3447], ["Ga", 0.5, 0.5, 0.3447], ["Ga", 0.6667, 0.8333, 0.3447], ["Ga", 0.5, 0.0, 0.3447], ["Ga", 0.6667, 0.3333, 0.3447], ["Ga", 0.8333, 0.6667, 0.3447], ["Ga", 0.8333, 0.1667, 0.3447], ["N", 0.1667, 0.6667, 0.3322], ["N", 0.3333, 1.0, 0.3322], ["N", 0.1667, 0.1667, 0.3322], ["N", 0.3333, 0.5, 0.3322], ["N", 0.5, 0.8333, 0.3322], ["N", 0.5, 0.3333, 0.3322], ["N", 0.6667, 0.6667, 0.3322], ["N", 0.8333, 1.0, 0.3322], ["N", 0.6667, 0.1667, 0.3322], ["N", 0.8333, 0.5, 0.3322], ["N", 0.0, 0.8333, 0.3322], ["N", 1.0, 0.3333, 0.3322], ["H", 0.3333, 1.0, 0.3123], ["H", 0.1667, 0.1667, 0.3123], ["H", 0.3333, 0.5, 0.3123], ["H", 0.5, 0.8333, 0.3123], ["H", 0.6667, 0.6667, 0.3123], ["H", 0.6667, 0.1667, 0.3123], ["H", 0.8333, 0.5, 0.3123], ["H", 0.0, 0.8333, 0.3123], ["H", 1.0, 0.3333, 0.3123], ["Ga", 0.0116, 0.4962, 0.9987], ["Ga", 0.1643, 0.8322, 0.9993], ["Ga", 0.9966, 0.9953, 0.9994], ["Ga", 0.1665, 0.3262, 0.9988], ["Ga", 0.3307, 0.6665, 0.0064], ["Ga", 0.3339, 0.1672, 0.008], ["Ga", 0.497, 0.5038, 0.9973], ["Ga", 0.6755, 0.8346, 0.9995], ["Ga", 0.5016, 0.9981, 0.9976], ["Ga", 0.6579, 0.3325, 0.9983], ["Ga", 0.8304, 0.6625, 0.0001], ["Ga", 0.8311, 0.1675, 0.9976], ["N", 0.1667, 0.671, 0.0138], ["N", 0.3344, 0.9977, 0.0117], ["N", 0.1633, 0.1601, 0.0135], ["N", 0.3295, 0.4982, 0.0125], ["N", 0.5033, 0.8331, 0.0116], ["N", 0.4969, 0.3389, 0.0136], ["N", 0.6641, 0.6632, 0.0126], ["N", 0.8358, 0.0042, 0.0128], ["N", 0.662, 0.166, 0.0113], ["N", 0.8363, 0.4944, 0.0106], ["N", 0.9995, 0.8303, 0.0124], ["N", 0.0019, 0.3283, 0.0122], ["Ga", 0.1645, 0.6667, 0.0515], ["Ga", 0.3338, 0.9973, 0.0509], ["Ga", 0.1636, 0.1657, 0.0514], ["Ga", 0.3331, 0.4977, 0.0508], ["Ga", 0.5029, 0.8352, 0.0506], ["Ga", 0.5024, 0.3368, 0.0514], ["Ga", 0.6662, 0.6662, 0.0502], ["Ga", 0.8341, 0.0016, 0.0502], ["Ga", 0.6669, 0.1671, 0.0495], ["Ga", 0.834, 0.4989, 0.0494], ["Ga", 0.9995, 0.833, 0.0503], ["Ga", 0.9996, 0.332, 0.0499], ["N", 0.0, 0.5, 0.0632], ["N", 0.1667, 0.8333, 0.0632], ["N", 0.0, 0.0, 0.0632], ["N", 0.1667, 0.3333, 0.0632], ["N", 0.3333, 0.6667, 0.0632], ["N", 0.3333, 0.1667, 0.0632], ["N", 0.5, 0.5, 0.0632], ["N", 0.6667, 0.8333, 0.0632], ["N", 0.5, 0.0, 0.0632], ["N", 0.6667, 0.3333, 0.0632], ["N", 0.8333, 0.6667, 0.0632], ["N", 0.8333, 0.1667, 0.0632], ["Ga", 0.0, 0.5, 0.1013], ["Ga", 0.1667, 0.8333, 0.1013], ["Ga", 0.0, 0.0, 0.1013], ["Ga", 0.1667, 0.3333, 0.1013], ["Ga", 0.3333, 0.6667, 0.1013], ["Ga", 0.3333, 0.1667, 0.1013], ["Ga", 0.5, 0.5, 0.1013], ["Ga", 0.6667, 0.8333, 0.1013], ["Ga", 0.5, 0.0, 0.1013], ["Ga", 0.6667, 0.3333, 0.1013], ["Ga", 0.8333, 0.6667, 0.1013], ["Ga", 0.8333, 0.1667, 0.1013], ["N", 0.1667, 0.6667, 0.1138], ["N", 0.3333, 1.0, 0.1138], ["N", 0.1667, 0.1667, 0.1138], ["N", 0.3333, 0.5, 0.1138], ["N", 0.5, 0.8333, 0.1138], ["N", 0.5, 0.3333, 0.1138], ["N", 0.6667, 0.6667, 0.1138], ["N", 0.8333, 1.0, 0.1138], ["N", 0.6667, 0.1667, 0.1138], ["N", 0.8333, 0.5, 0.1138], ["N", 0.0, 0.8333, 0.1138], ["N", 1.0, 0.3333, 0.1138], ["Ga", 0.1667, 0.6667, 0.152], ["Ga", 0.3333, 1.0, 0.152], ["Ga", 0.1667, 0.1667, 0.152], ["Ga", 0.3333, 0.5, 0.152], ["Ga", 0.5, 0.8333, 0.152], ["Ga", 0.5, 0.3333, 0.152], ["Ga", 0.6667, 0.6667, 0.152], ["Ga", 0.8333, 1.0, 0.152], ["Ga", 0.6667, 0.1667, 0.152], ["Ga", 0.8333, 0.5, 0.152], ["Ga", 0.0, 0.8333, 0.152], ["Ga", 1.0, 0.3333, 0.152], ["N", 0.0, 0.5, 0.1645], ["N", 0.1667, 0.8333, 0.1645], ["N", 0.0, 0.0, 0.1645], ["N", 0.1667, 0.3333, 0.1645], ["N", 0.3333, 0.6667, 0.1645], ["N", 0.3333, 0.1667, 0.1645], ["N", 0.5, 0.5, 0.1645], ["N", 0.6667, 0.8333, 0.1645], ["N", 0.5, 0.0, 0.1645], ["N", 0.6667, 0.3333, 0.1645], ["N", 0.8333, 0.6667, 0.1645], ["N", 0.8333, 0.1667, 0.1645], ["Ga", 0.0, 0.5, 0.2027], ["Ga", 0.1667, 0.8333, 0.2027], ["Ga", 0.0, 0.0, 0.2027], ["Ga", 0.1667, 0.3333, 0.2027], ["Ga", 0.3333, 0.6667, 0.2027], ["Ga", 0.3333, 0.1667, 0.2027], ["Ga", 0.5, 0.5, 0.2027], ["Ga", 0.6667, 0.8333, 0.2027], ["Ga", 0.5, 0.0, 0.2027], ["Ga", 0.6667, 0.3333, 0.2027], ["Ga", 0.8333, 0.6667, 0.2027], ["Ga", 0.8333, 0.1667, 0.2027], ["N", 0.1667, 0.6667, 0.2152], ["N", 0.3333, 1.0, 0.2152], ["N", 0.1667, 0.1667, 0.2152], ["N", 0.3333, 0.5, 0.2152], ["N", 0.5, 0.8333, 0.2152], ["N", 0.5, 0.3333, 0.2152], ["N", 0.6667, 0.6667, 0.2152], ["N", 0.8333, 1.0, 0.2152], ["N", 0.6667, 0.1667, 0.2152], ["N", 0.8333, 0.5, 0.2152], ["N", 0.0, 0.8333, 0.2152], ["N", 1.0, 0.3333, 0.2152], ["H", 0.3333, 1.0, 0.2351], ["H", 0.1667, 0.1667, 0.2351], ["H", 0.3333, 0.5, 0.2351], ["H", 0.5, 0.8333, 0.2351], ["H", 0.6667, 0.6667, 0.2351], ["H", 0.6667, 0.1667, 0.2351], ["H", 0.8333, 0.5, 0.2351], ["H", 0.0, 0.8333, 0.2351], ["H", 1.0, 0.3333, 0.2351], ["Ca", 0.8733, 0.1764, 0.8027], ["O", 0.6732, 0.0064, 0.6902], ["Ca", 0.6388, 0.8656, 0.808], ["Ta", 0.1186, 0.1174, 0.8395], ["Ca", 0.2984, 0.7422, 0.8763], ["O", 0.0013, 0.9851, 0.9639], ["O", 0.9912, 0.4076, 0.8061], ["O", 0.1951, 0.8506, 0.5851], ["O", 0.8124, 0.9967, 0.7771], ["O", 0.8412, 0.182, 0.6386], ["O", 0.0814, 0.3661, 0.6977], ["Ca", 0.6835, 0.4126, 0.8761], ["O", 0.6712, 0.8775, 0.5833], ["Ca", 0.1454, 0.6055, 0.701], ["O", 0.135, 0.8485, 0.7775], ["O", 0.4509, 0.1105, 0.6344], ["O", 0.8552, 0.7868, 0.7449], ["Ca", 0.6075, 0.8026, 0.6696], ["Ca", 0.2674, 0.3621, 0.8837], ["Ta", 0.513, 0.0847, 0.8278], ["O", 0.8456, 0.561, 0.8224], ["Ca", 0.3532, 0.7636, 0.7687], ["O", 0.13, 0.6502, 0.8445], ["O", 0.5457, 0.2119, 0.8562], ["Ca", 0.9984, 0.1703, 0.9415], ["Ta", 0.7828, 0.7074, 0.8388], ["Ca", 0.4759, 0.2607, 0.7205], ["O", 0.8283, 0.6636, 0.9647], ["O", 0.6969, 0.8126, 0.8507], ["O", 0.6783, 0.7281, 0.9217], ["O", 0.9114, 0.9789, 0.9141], ["O", 0.5292, 0.2172, 0.8022], ["O", 0.9692, 0.0273, 0.7001], ["O", 0.6742, 0.067, 0.8292], ["O", 0.7185, 0.8533, 0.9653], ["O", 0.7584, 0.8184, 0.639], ["O", 0.4702, 0.5034, 0.9624], ["O", 0.5366, 0.784, 0.7391], ["O", 0.3718, 0.59, 0.8705], ["Ca", 0.5789, 0.6302, 0.8838], ["O", 0.6889, 0.4531, 0.6367], ["O", 0.944, 0.1045, 0.8376], ["Ta", 0.9641, 0.4965, 0.8336], ["Ca", 0.7733, 0.586, 0.7205], ["Ca", 0.3717, 0.0925, 0.8839], ["O", 0.1841, 0.0722, 0.8099], ["O", 0.2271, 0.3106, 0.8395], ["O", 0.8048, 0.6505, 0.8734], ["O", 0.9897, 0.6547, 0.6314], ["Ca", 0.8248, 0.5032, 0.6022], ["O", 0.6579, 0.6626, 0.6931], ["O", 0.6625, 0.2892, 0.583], ["Ca", 0.7791, 0.9309, 0.7298], ["O", 0.5087, 0.4922, 0.584], ["O", 0.3756, 0.6667, 0.6842], ["O", 0.2205, 0.8627, 0.9036], ["O", 0.194, 0.2994, 0.9647], ["Ca", 0.5579, 0.4581, 0.6684], ["O", 0.9824, 0.8638, 0.8395], ["Ca", 0.6259, 0.6805, 0.7651], ["Ca", 0.871, 0.5169, 0.6641], ["O", 0.7886, 0.4185, 0.9184], ["Ca", 0.1719, 0.6656, 0.6104], ["Ca", 0.6365, 0.4474, 0.7974], ["Ca", 0.9313, 0.8497, 0.6717], ["Ca", 0.2499, 0.4346, 0.6668], ["O", 0.3758, 0.7692, 0.9251], ["O", 0.2539, 0.1097, 0.7399], ["O", 0.7156, 0.0964, 0.9054], ["Ca", 0.3002, 0.116, 0.663], ["Ca", 0.6125, 0.1627, 0.6673], ["O", 0.6785, 0.3806, 0.6927], ["Ca", 0.013, 0.8618, 0.8858], ["Ca", 0.1076, 0.8561, 0.733], ["O", 0.5926, 0.3222, 0.9652], ["O", 0.7514, 0.7238, 0.8021], ["O", 0.2507, 0.7614, 0.731], ["Ca", 0.0143, 0.8399, 0.6095], ["O", 0.4116, 0.9396, 0.8005], ["O", 0.3629, 0.9465, 0.851], ["O", 0.1467, 0.3159, 0.5843], ["Ca", 0.5117, 0.3177, 0.6107], ["Ca", 0.3211, 0.0723, 0.7774], ["O", 0.3634, 0.3534, 0.6971], ["O", 0.1679, 0.4879, 0.6323], ["Ca", 0.3266, 0.4891, 0.6048], ["Ca", 0.9527, 0.8906, 0.7826], ["Ca", 0.651, 0.5159, 0.9371], ["O", 0.8234, 0.1796, 0.9625], ["O", 0.181, 0.8277, 0.9629], ["Ca", 0.3904, 0.5323, 0.8288], ["O", 0.4025, 0.0932, 0.9284], ["O", 0.3507, 0.6814, 0.585], ["Ca", 0.456, 0.5822, 0.7153], ["O", 0.1169, 0.3604, 0.9131], ["O", 0.4256, 0.0757, 0.6935], ["Ca", 0.4494, 0.8927, 0.7086], ["O", 0.3416, 0.1576, 0.5831], ["Ta", 0.3176, 0.8979, 0.9363], ["O", 0.4732, 0.3953, 0.9047], ["O", 0.5899, 0.4707, 0.7531], ["Ca", 0.4194, 0.0168, 0.5969], ["O", 0.9499, 0.7585, 0.9227], ["O", 0.4554, 0.669, 0.7942], ["O", 0.5948, 0.53, 0.8392], ["Ca", 0.9037, 0.3217, 0.9012], ["Ca", 0.7688, 0.0291, 0.8677], ["Ca", 0.178, 0.8465, 0.8196], ["Ca", 0.6639, 0.6924, 0.6027], ["Ca", 0.9677, 0.5969, 0.9424], ["O", 0.0901, 0.5231, 0.9661], ["Ca", 0.6537, 0.1988, 0.9397], ["Ta", 0.8581, 0.8376, 0.94], ["O", 0.8747, 0.3734, 0.8609], ["Ca", 0.6174, 0.8993, 0.9329], ["Ca", 0.262, 0.5111, 0.9439], ["Ca", 0.3769, 0.2782, 0.9453], ["Ca", 0.9907, 0.3371, 0.6103], ["Ca", 0.1546, 0.2126, 0.7181], ["O", 0.9902, 0.0079, 0.5856], ["O", 0.4887, 0.9714, 0.9617], ["O", 0.005, 0.4997, 0.5833], ["O", 0.174, 0.0968, 0.8735], ["Ca", 0.8245, 0.0038, 0.6144], ["O", 0.3534, 0.3449, 0.6371], ["O", 0.9812, 0.6836, 0.6963], ["O", 0.0925, 0.0042, 0.642], ["Ca", 0.1824, 0.162, 0.6087], ["O", 0.8356, 0.6851, 0.5828], ["Ca", 0.9, 0.163, 0.6797]]}, "definitions": "The barrier for holes is the channel's valence edge less the insulator's, and that for electrons is the insulator's conduction edge less the channel's. By our own rule, the glass's valence edge passes over one filled level for every 20 anions, which in oxides usually puts it 0.2 to 0.7 eV under the highest, and with nitrogen can put it further. Its conduction edge passes over up to as many empty levels that are spread over fewer than ten atoms.", "run_times": ["r²SCAN and HSE06 on the channel's crystal (4 atoms): 11 s on 16 vCPUs (Intel Xeon).", "melt, quench and vibrations of the glass with PET-MAD, 6 runs (121 atoms): 1,080 to 2,805 s each on 4 vCPUs (AMD EPYC, Intel Xeon).", "r²SCAN relaxation of the glass in the DFT code, 6 runs (121 atoms): 363 to 1,570 s each on 16 vCPUs (Intel Xeon).", "levels of the glass in the DFT code, once with HSE06 and twice with dielectric-dependent PBE0, 6 runs (121 atoms): 495 to 1,186 s each on 16 vCPUs (Intel Xeon).", "melt and quench of the insulator on the channel with PET-MAD, 10 runs (298 atoms): 1,281 to 9,546 s each on 16 vCPUs (AMD EPYC).", "r²SCAN relaxation of the stack in the DFT code, 10 runs (388 atoms): 786 to 1,795 s each on 16 vCPUs (Intel Xeon)."]}